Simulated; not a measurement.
{"formula": "LiSrLuS3", "space_group": "C2/m", "property": "elastic stiffness", "method": {"name": "r²SCAN, from the stresses under strains of about 1% with the atoms relaxed, at 0 K", "program": "dft", "known_error": "In our tests of r²SCAN on semiconductors and insulators without moments, the bulk modulus was typically 6% from the measured one (167 crystals), and the shear modulus 4%, mostly too high (57)."}, "notes": ["The constants are the independent ones, in Voigt's notation, with x along a and y in the plane of a and b.", "The first three moduli are a polycrystal's, as Hill's means of Reuss's and Voigt's bounds, and they give the sound speeds and the Debye temperature. The hydrostatic bulk modulus is a single crystal's, in the limit of zero pressure. The minimum conductivity is Cahill's estimate of what vibrations alone would carry in the same solid fully disordered, at high temperature, and isn't the crystal's.", "An elastically stable crystal can still have unstable vibrations.", "The remaining notes are on the crystal's structure and ground state.", "The gap in r²SCAN is typically 20 to 30% too narrow, by our tests."], "values": {"bulk_modulus_GPa": 61.0, "shear_modulus_GPa": 39.5, "young_modulus_GPa": 97.5, "poisson_ratio": 0.23, "elastically_stable": true, "elastic_constants_GPa": {"C11": 117, "C12": 29.6, "C13": 37.2, "C22": 130, "C23": 34.7, "C33": 101, "C44": 39.9, "C55": 38.5, "C66": 38.9, "C15": -1.8, "C25": -1.6, "C35": 2.4, "C46": -3.0}, "density_g_per_cm3": 4.63, "hydrostatic_bulk_modulus_GPa": 60.8, "bulk_modulus_bounds_GPa": [60.8, 61.1], "shear_modulus_bounds_GPa": [39.2, 39.8], "universal_anisotropy_index": 0.08, "bulk_over_shear_modulus": 1.54, "young_moduli_along_x_y_z_GPa": [100, 115, 83.4], "linear_compressibilities_along_x_y_z_per_TPa": [5.34, 4.81, 6.29], "longitudinal_sound_speed_km_per_s": 4.95, "transverse_sound_speed_km_per_s": 2.92, "mean_sound_speed_km_per_s": 3.24, "debye_temperature_K": 345, "minimum_lattice_thermal_conductivity_W_per_m_K": 0.77}, "structure": {"cell": {"a": 16.716, "b": 3.912, "c": 8.266, "beta": 104.1}, "sites": [["Li", "4i", 0.0036, 0, 0.701], ["Sr", "4i", 0.3651, 0, 0.9346], ["Lu", "4i", 0.3349, 0, 0.4154], ["S", "2a", 0, 0, 0], ["S", "2d", 0, 0.5, 0.5], ["S", "4i", 0.169, 0, 0.3622], ["S", "4i", 0.174, 0, 0.8074]], "relaxed_in": "r²SCAN", "starting_structure": "a calculated one from the Open Quantum Materials Database"}, "ground_state": {"method": "r²SCAN", "program": "dft", "energy_above_hull_meV_per_atom": 9, "magnetic_order": "none"}, "run_times": {"this_property": ["r²SCAN relaxation in a fixed cell for the elastic constants, 9 runs (12 atoms, 80 k-points): from 5 s (3 steps) to 21 s (4 steps) on 16 vCPUs, summing to 1.7 min."]}}